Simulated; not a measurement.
{"formula": "WMnIr6", "space_group": "P4/mmm", "property": "magnetic moments under pressure", "method": {"name": "r²SCAN, from cells of slightly less and more volume with the shape and atoms relaxed, at 0 K", "program": "dft", "known_error": "In our tests of r²SCAN on three strongly magnetic metals, the net moment's fall with pressure was within 12% of the measured one in two of them, but three times too small in YFe₂, and in 29 crystals whose d ln m/d ln V was 1 or more, another meta-GGA found no magnetic order in half, and typically differed by a factor of two in the rest."}, "notes": ["The values leave out spin–orbit coupling.", "The remaining notes are on the crystal's structure and ground state.", "r²SCAN can give a metal moments that are too large, or that the real one lacks, and can choose the wrong order."], "values": {"log_moment_slope_with_log_volume": 0.71, "hydrostatic_bulk_modulus_GPa": 328}, "structure": {"cell": {"a": 5.443, "c": 3.85}, "sites": [["W", "1a", 0, 0, 0], ["Mn", "1c", 0.5, 0.5, 0], ["Ir", "2f", 0, 0.5, 0], ["Ir", "4k", 0.2478, 0.2478, 0.5]], "relaxed_in": "r²SCAN", "starting_structure": "a calculated one from the Alexandria database"}, "ground_state": {"method": "r²SCAN", "program": "dft", "energy_above_hull_meV_per_atom": 0, "magnetic_order": "ferromagnetic"}, "notes_on_the_results": {"notes": ["With 2% less and more volume (steps of 0.02 in ln V), and the shape and atoms relaxed, in the same magnetic order, the pressure changes by +6.89 and −6.22 GPa, which is a bulk modulus of 328 GPa. Each 1% of volume changes a by 0.34% and c by 0.31%.", "The integral of the spin density's size, which is 0.58 μB per atom, changes by −1.45% when squeezed and by +1.38% when stretched, so d ln m/d ln V is 0.71. The net moment changes by −0.043 and +0.046 μB per formula unit."]}, "run_times": {"this_property": ["r²SCAN relaxation in a fixed cell, 5 runs (8 atoms, 784 k-points, spin-polarised): from 9 s (2 steps) to 20 s (3 steps) on 16 vCPUs (AMD EPYC), summing to 75 s."]}}